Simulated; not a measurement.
{"formula": "Cu4AuBi", "space_group": "F-43m", "property": "plasma frequency and Fermi velocity", "method": {"name": "r²SCAN", "program": "The DFT code and BoltzTraP2 26.3.1", "known_error": "In our tests on 28 metals, its plasma frequencies missed the measured ones by 13% in the median and were mostly too high, most of all in the magnets Fe and FeSn, at 1.7 and 2.6 times the measured."}, "notes": ["BoltzTraP2 interpolated the bands from 511 irreducible k-points. The sums over the Fermi surface are at 300 K, without spin–orbit coupling. The plasma frequency is Drude's, unscreened. All electrons are taken to have one mean free path λ, which isn't calculated. Correlations that make electrons heavier are left out."], "structure": {"cell": {"a": 7.114}, "sites": [["Cu", "16e", 0.6258, 0.6258, 0.6258], ["Au", "4a", 0, 0, 0], ["Bi", "4c", 0.25, 0.25, 0.25]], "relaxed_in": "r²SCAN", "starting_structure": "a calculated one from the Alexandria database"}, "values": {"plasma_frequency_eV": 5.73, "rms_fermi_velocity_1e5_m_per_s": 8.75, "resistivity_times_mean_free_path_1e-16_ohm_m2": 14.1}, "ground_state": {"method": "r²SCAN", "program": "dft", "energy_above_hull_meV_per_atom": 151, "magnetic_order": "none"}, "notes_on_the_results": {"notes": ["On their own k-mesh, these sums have 0.25 states per eV and atom at the Fermi level."]}, "run_times": {"this_property": ["r²SCAN single point with band energies, 6 runs (6 atoms, 8×8×8 k-mesh): from 19 s (bands at 35 k-points) to 76 s (bands at 320 k-points) on 4 vCPUs (Intel Xeon), summing to 5.0 min.", "r²SCAN single point with band energies (6 atoms, 8×8×8 k-mesh, bands at 511 k-points): 23 s on 16 vCPUs (Intel Xeon).", "BoltzTraP2, band interpolation and Boltzmann transport, 4 runs (6 atoms, 4 bands): from 8 s (35 irreducible k-points) to 17 s (511 irreducible k-points) on 4 vCPUs (AMD EPYC), summing to 43 s.", "Together these used 29 vCPU-minutes."]}}